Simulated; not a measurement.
{"formula": "Ta3Rh2Ir", "space_group": "P4/mmm", "property": "Mössbauer parameters", "of": {"nucleus": "193Ir"}, "method": {"name": "r²SCAN", "program": "our DFT code", "known_error": "In our tests its isomer shifts missed 7 measured ones by 0.12 mm/s on average, of a range of 2.5, but none was in an alloy."}, "notes": ["The parameters are for atoms at rest. They are calculated with harder PAW data than usual. Velocities are for the γ ray of 73 keV. The splitting has the sign of eQVzz, for the ground level's tabulated quadrupole moment Q of +751 mb (Stone, IAEA, INDC(NDS)-0833, 2021).", "The isomer shift is against Ir metal, from the density at the nucleus by a straight line that is fitted to the measured shifts of 7 sites. So few sites make the known error itself unsure, and five of them are complex ions, which we calculated in salts of our own choice. We have compared this nucleus's splitting with measurement in only one oxide, where they agreed.", "Spin–orbit coupling is left out, which can move the gradients at and beside Ta and Ir. In our tests it moved some heavy elements' by next to nothing, and Bi's in Bi₂Se₃ by over half.", "In our repeats, our DFT code's and VASP's largest splittings of this nucleus differed by over a quarter in 8 of 34 crystals."], "structure": {"cell": {"a": 2.861, "c": 11.492}, "sites": [["Ta", "1a", 0, 0, 0], ["Ta", "2g", 0, 0, 0.3328], ["Rh", "2h", 0.5, 0.5, 0.1654], ["Ir", "1d", 0.5, 0.5, 0.5]], "relaxed_in": "r²SCAN", "starting_structure": "a calculated one from the Alexandria database"}, "values": {"sites": {"Ir": {"isomer_shift_mm_per_s": 0.94}}}, "ground_state": {"method": "r²SCAN", "program": "our DFT code", "energy_above_hull_meV_per_atom": 53, "magnetic_order": "none"}, "notes_on_the_results": {"notes": ["At Ir, a coarser mesh of k-points changes the quadrupole splitting by 0.03 mm/s.", "By Löwdin's projections, Ir's d orbitals hold 7.90 electrons, and dxy + dx²−y² − (dxz + dyz)/2 − dz² is +0.02, with z along the axis of Vzz. These counts move charge from anions to cations, so they compare only between sites with like neighbours, and to about 0.03 electron. A positive imbalance makes Vzz more positive, but uneven p orbitals, which aren't counted, often outweigh it."]}, "run_times": {"this_property": ["Our DFT code, r²SCAN single point with electric field gradients (6 atoms, 3,920 k-points, 800 eV cutoff): 34 s on 16 vCPUs (AMD EPYC).", "Our DFT code, r²SCAN single point with electric field gradients (6 atoms, 1,936 k-points, 800 eV cutoff): 69 s on 4 vCPUs (AMD EPYC).", "Our DFT code, r²SCAN single point (6 atoms, 864 k-points): 12 s on 4 vCPUs (AMD EPYC).", "Together these used 14 vCPU-minutes."]}}